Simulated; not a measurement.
{"formula": "PdV2O6", "space_group": "C2/c", "property": "elastic stiffness", "method": {"name": "r²SCAN, from the stresses under strains of about 1% with the atoms relaxed, at 0 K", "program": "dft", "known_error": "In our tests of r²SCAN on semiconductors and insulators without moments, the bulk modulus was typically 6% from the measured one (167 crystals), and the shear modulus 4%, mostly too high (57)."}, "notes": ["The constants are the independent ones, in Voigt's notation, with x along a and y in the plane of a and b.", "The first three moduli are a polycrystal's, as Hill's means of Reuss's and Voigt's bounds, and they give the sound speeds and the Debye temperature. The hydrostatic bulk modulus is a single crystal's, in the limit of zero pressure. The minimum conductivity is Cahill's estimate of what vibrations alone would carry in the same solid fully disordered, at high temperature, and isn't the crystal's.", "An elastically stable crystal can still have unstable vibrations."], "caution": "Some of these results are doubtful; see the notes after them.", "values": {"bulk_modulus_GPa": 59.2, "shear_modulus_GPa": 18.9, "young_modulus_GPa": 51.2, "poisson_ratio": 0.36, "elastically_stable": true, "elastic_constants_GPa": {"C11": 177, "C12": 72.4, "C13": 23.5, "C22": 71.0, "C23": 35.4, "C33": 110, "C44": 20.4, "C55": 4.5, "C66": 50.0, "C15": -14.0, "C25": -2.7, "C35": -9.3, "C46": -11.0}, "density_g_per_cm3": 4.03, "hydrostatic_bulk_modulus_GPa": 49.4, "bulk_modulus_bounds_GPa": [49.4, 69.0], "shear_modulus_bounds_GPa": [7.6, 30.1], "universal_anisotropy_index": 15, "bulk_over_shear_modulus": 3.14, "young_moduli_along_x_y_z_GPa": [60.7, 27.1, 63.4], "linear_compressibilities_along_x_y_z_per_TPa": [5.25, 5.48, 9.53], "longitudinal_sound_speed_km_per_s": 4.57, "transverse_sound_speed_km_per_s": 2.16, "mean_sound_speed_km_per_s": 2.43, "debye_temperature_K": 301, "minimum_lattice_thermal_conductivity_W_per_m_K": 0.86}, "structure": {"cell": {"a": 10.116, "b": 8.434, "c": 5.916, "beta": 96.75}, "sites": [["Pd", "4e", 0, 0.0607, 0.25], ["V", "8f", 0.1991, 0.4038, 0.2287], ["O", "8f", 0.1351, 0.1081, 0.7385], ["O", "8f", 0.1426, 0.2191, 0.2374], ["O", "8f", 0.1453, 0.4905, 0.9598]], "relaxed_in": "r²SCAN", "starting_structure": "a calculated one from the Alexandria database"}, "ground_state": {"method": "r²SCAN", "program": "dft", "energy_above_hull_meV_per_atom": 19, "magnetic_order": "none"}, "notes_on_the_results": {"notes": ["The crystal is so anisotropic that its polycrystal's moduli are only a rough guide.", "The remaining notes are on the crystal's structure and ground state.", "Learned potentials relaxed some other structures of this formula and put them higher, and DFT didn't calculate them, so one may still be lower.", "In our tests on compounds of Rh, Ir, Pd, Pt or Au with oxygen or a halogen, so narrow a gap in r²SCAN was typically 45 to 65% narrower than HSE06's, which may itself be too wide."]}, "run_times": {"this_property": ["r²SCAN relaxation in a fixed cell for the elastic constants, 9 runs (18 atoms, 240 k-points): from 12 s (1 step) to 1.7 min (6 steps) on 16 vCPUs (AMD EPYC), summing to 7.2 min.", "r²SCAN single point for the elastic constants (18 atoms, 240 k-points): 11 s on 16 vCPUs (AMD EPYC).", "Together these used 2.0 vCPU-hours."]}}